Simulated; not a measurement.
{"formula": "ScAlTeO6", "space_group": "P-31c", "property": "phonon spectrum", "method": {"name": "harmonic phonons by finite displacements in r²SCAN", "program": "The DFT code for the forces and phonopy 4.13 for the interpolation, with our own scripts for the force constants and sums", "known_error": "In our tests of r²SCAN on insulators without moments, the highest optical frequency at Γ, without any longitudinal shift, was typically 1.3% from the measured one (91 crystals) and the entropy at 298 K 1.2% (62), with nine in ten within about 6 and 4%, but one soft polar mode was 30% too low."}, "notes": ["The force constants are from frozen waves at 4 distinct wavevectors, on a superlattice that is at least 9 Å across.", "The LO–TO splitting is from Born charges and ε∞ found by perturbation theory with r²SCAN.", "The optical frequencies at Γ are without the shift of the longitudinal modes.", "On a superlattice under 10 Å across the displacements may be off by 5% or more, since it has few of the long waves on which they rest.", "The sums over the modes are given whether or not the crystal survives to each temperature, and leave out anharmonicity and thermal expansion.", "An instability between the calculated wavevectors could be missed, as could a weak one to a uniform strain.", "The Debye temperature is that of a Debye spectrum with the same mean frequency, and can lie far from the usual one, which rests on the sound waves.", "The dispersion's lines are in the reciprocal axes of the conventional cell, and run from Γ up to the wave that doubles the primitive cell. A point with * is interpolated, which is least sure for the lowest branches, and can make a real mode imaginary. At ζ = 0 the longitudinal modes have their shift for that direction. On a superlattice under 10 Å across, a low mode with * can be off by half or more, as one was in our test of HfVGe.", "The values leave out spin–orbit coupling.", "The remaining notes are on the crystal's structure and ground state.", "The gap in r²SCAN is typically 20 to 30% too narrow, by our tests."], "structure": {"cell": {"a": 4.957, "c": 9.149}, "sites": [["Sc", "2b", 0, 0, 0], ["Al", "2c", "1/3", "2/3", 0.25], ["Te", "2d", "2/3", "1/3", 0.25], ["O", "12i", 0.0026, 0.355, 0.1361]], "relaxed_in": "r²SCAN", "starting_structure": "a calculated one from the Alexandria database"}, "values": {"has_imaginary_modes": false, "highest_frequency_cm-1": 799, "optical_frequencies_at_gamma_cm-1": [125, 125, 164, 210, 210, 232, 239, 245, 245, 247, 262, 262, 312, 312, 333, 361, 361, 362, 380, 380, 397, 399, 426, 426, 440, 446, 446, 477, 477, 479, 479, 532, 541, 541, 562, 562, 570, 602, 602, 612, 612, 615, 628, 637, 694, 694, 696, 696, 738, 741, 793], "highest_longitudinal_frequency_at_gamma_cm-1": 799, "frequencies_at_zone_boundary_cm-1": {"A": [80, 80, 80, 80, 116, 116, 231, 231, 232, 232, 232, 232, 285, 285, 285, 285, 322, 322, 373, 373, 373, 373, 390, 390, 431, 431, 435, 435, 435, 435, 478, 478, 478, 478, 552, 552, 552, 552, 576, 576, 608, 608, 608, 608, 623, 623, 695, 695, 695, 695, 740, 740, 796, 796], "M": [103, 130, 131, 165, 174, 176, 203, 216, 221, 223, 236, 250, 265, 280, 288, 295, 307, 313, 326, 345, 348, 368, 370, 370, 389, 392, 432, 439, 440, 458, 491, 497, 501, 507, 517, 529, 553, 557, 578, 582, 610, 630, 634, 648, 654, 657, 660, 664, 676, 682, 741, 753, 757, 765], "L": [128, 128, 138, 138, 178, 178, 206, 206, 223, 223, 248, 248, 260, 260, 288, 288, 323, 323, 339, 339, 355, 355, 370, 370, 392, 392, 428, 428, 458, 458, 496, 496, 502, 502, 526, 526, 556, 556, 578, 578, 617, 617, 632, 632, 658, 658, 666, 666, 681, 681, 747, 747, 760, 760]}, "dispersion_cm-1": {"(ζ, 0, 0)": {"ζ = 0": [0, 0, 0, 125, 125, 164, 210, 211, 232, 239, 245, 247, 259, 262, 288, 312, 312, 333, 361, 362, 380, 380, 381, 397, 399, 426, 440, 445, 446, 446, 477, 477, 479, 489, 532, 541, 562, 562, 570, 601, 602, 612, 612, 615, 628, 637, 668, 694, 696, 696, 738, 741, 793, 798], "ζ = 1/4*": [78, 94, 127, 139, 150, 158, 204, 214, 218, 236, 246, 252, 258, 275, 278, 293, 306, 312, 342, 362, 368, 375, 383, 390, 411, 419, 424, 435, 440, 443, 490, 491, 500, 501, 520, 532, 556, 559, 560, 594, 609, 618, 622, 636, 640, 649, 664, 681, 683, 690, 740, 746, 773, 787], "ζ = 1/2": [103, 130, 131, 165, 174, 176, 203, 216, 221, 223, 236, 250, 265, 280, 288, 295, 307, 313, 326, 345, 348, 368, 370, 370, 389, 392, 432, 439, 440, 458, 491, 497, 501, 507, 517, 529, 553, 557, 578, 582, 610, 630, 634, 648, 654, 657, 660, 664, 676, 682, 741, 753, 757, 765]}, "(ζ, ζ, 0)": {"ζ = 0": [0, 0, 0, 125, 125, 164, 210, 211, 232, 239, 245, 247, 259, 262, 288, 312, 312, 333, 361, 362, 380, 380, 381, 397, 399, 426, 440, 445, 446, 446, 477, 477, 479, 489, 532, 541, 562, 562, 570, 601, 602, 612, 612, 615, 628, 637, 668, 694, 696, 696, 738, 741, 793, 798], "ζ = 1/3*": [135, 135, 151, 160, 178, 178, 190, 190, 227, 227, 240, 241, 265, 274, 274, 286, 307, 307, 333, 333, 371, 371, 378, 378, 400, 412, 432, 432, 438, 447, 480, 480, 510, 511, 511, 511, 559, 560, 580, 580, 627, 627, 630, 649, 649, 653, 664, 664, 682, 682, 751, 751, 751, 758], "ζ = 1/2": [103, 130, 131, 165, 174, 176, 203, 216, 221, 223, 236, 250, 265, 280, 288, 295, 307, 313, 326, 345, 348, 368, 370, 370, 389, 392, 432, 439, 440, 458, 491, 497, 501, 507, 517, 529, 553, 557, 578, 582, 610, 630, 634, 648, 654, 657, 660, 664, 676, 682, 741, 753, 757, 765]}, "(0, 0, ζ)": {"ζ = 0": [0, 0, 0, 125, 125, 164, 210, 210, 234, 239, 245, 245, 262, 262, 301, 312, 312, 333, 361, 361, 380, 380, 397, 399, 408, 426, 426, 440, 446, 446, 477, 477, 479, 479, 541, 541, 562, 562, 570, 584, 602, 602, 612, 612, 615, 628, 694, 694, 696, 696, 738, 741, 793, 799], "ζ = 1/4*": [41, 41, 62, 111, 111, 152, 218, 218, 233, 234, 242, 242, 268, 268, 303, 303, 307, 333, 366, 366, 379, 379, 384, 402, 417, 429, 429, 438, 443, 443, 477, 477, 479, 479, 544, 544, 559, 559, 571, 581, 604, 604, 611, 611, 618, 627, 694, 694, 696, 696, 739, 741, 794, 798], "ζ = 1/2": [80, 80, 80, 80, 116, 116, 231, 231, 232, 232, 232, 232, 285, 285, 285, 285, 322, 322, 373, 373, 373, 373, 390, 390, 431, 431, 435, 435, 435, 435, 478, 478, 478, 478, 552, 552, 552, 552, 576, 576, 608, 608, 608, 608, 623, 623, 695, 695, 695, 695, 740, 740, 796, 796]}}, "density_of_states": {"bin_width_cm-1": 40, "percent_of_modes": [0, 1, 3, 5, 4, 7, 8, 6, 5, 8, 7, 4, 8, 6, 4, 7, 8, 3, 5, 3]}, "mean_frequency_cm-1": 435, "mean_frequency_by_element_cm-1": {"Sc": 256, "Al": 425, "Te": 268, "O": 494}, "debye_temperature_of_the_mean_frequency_K": 834, "widest_gap_cm-1": 38, "branch_groups": [{"branches": 30, "range_cm-1": [0, 460], "kinetic_energy_percent": {"O": 53, "Sc": 19, "Te": 16, "Al": 11}}, {"branches": 20, "range_cm-1": [473, 696], "kinetic_energy_percent": {"O": 82, "Al": 12}}, {"branches": 4, "range_cm-1": [734, 799], "kinetic_energy_percent": {"O": 89}}], "zero_point_energy_meV_per_atom": 80.9, "vibrational_free_energy_meV_per_atom": {"50 K": 81, "100 K": 80, "200 K": 75, "298 K": 64, "600 K": -4, "1000 K": -148}, "vibrational_entropy_J_per_K_mol_atoms": {"50 K": 0.4, "100 K": 2.3, "200 K": 8.1, "298 K": 14.1, "600 K": 28.2, "1000 K": 40.2}, "isochoric_heat_capacity_J_per_K_mol_atoms": {"50 K": 1.2, "100 K": 4.9, "200 K": 12.4, "298 K": 17.2, "600 K": 22.5, "1000 K": 24.0}, "isochoric_specific_heat_at_298_K_J_per_g_K": 0.525, "mean_on_site_force_constant_N_per_m": {"Sc": 199, "Al": 325, "Te": 804, "O": 258}, "rms_displacement_along_one_axis_at_298_K_Å": {"Sc": 0.064, "Al": 0.061, "Te": 0.05, "O": 0.068}, "rms_displacement_along_one_axis_at_0_K_Å": {"Sc": 0.041, "Al": 0.043, "Te": 0.027, "O": 0.051}, "rms_displacement_by_axis_at_298_K_Å": {"Sc": {"c": 0.06, "perpendicular to c": 0.065}, "Al": {"c": 0.069, "perpendicular to c": 0.056}, "Te": {"c": 0.055, "perpendicular to c": 0.047}, "O": {"c": 0.07, "perpendicular to c": 0.066}}}, "ground_state": {"method": "r²SCAN", "program": "dft", "energy_above_hull_meV_per_atom": 24, "magnetic_order": "none"}, "notes_on_the_results": {"notes": ["The zone's boundary is listed only where a wave doubles the cell. The softest mode there has 46% of its kinetic energy on Te, 32% on O and 12% on Sc, and moves the atoms mostly perpendicular to c."]}, "run_times": {"this_property": ["r²SCAN single point (18 atoms, 96 k-points): 13 s on 4 vCPUs (AMD EPYC).", "r²SCAN single point, 47 runs: from 9 s (18 atoms, 96 k-points) to 23 s (36 atoms, 48 k-points) on 16 vCPUs (AMD EPYC), summing to 13 min.", "r²SCAN DFPT permittivity and Born charges with their ground state (18 atoms, 75 k-points, further k-points of its own for the field's response): 13 s on 16 vCPUs (AMD EPYC).", "phonopy, phonon spectrum and thermal properties from given force constants (18 atoms): 5 s on 4 vCPUs (AMD EPYC).", "phonopy, phonon density of states from given force constants (18 atoms): 6 s on 4 vCPUs (Intel Xeon).", "phonopy, phonon dispersion from given force constants (18 atoms): 1 s on 4 vCPUs (Intel Xeon).", "Together these used 3.5 vCPU-hours."]}}